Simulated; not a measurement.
{"formula": "Na5Pr4Si4O16F", "space_group": "I-4", "property": "point defect", "of": {"defect": "S on F's site"}, "method": {"name": "HSE06 supercell at one k-point, with the atoms held where r²SCAN left them after a search in PBEsol, and corrected for its size", "program": "VASP 6.6.1, with our DFT code for the band gap and the permittivities, and pydefect 0.10.1 for the correction"}, "notes": ["Charges from +3 to −1 were calculated, in a supercell of 90 atoms whose images lie 11.8 Å apart. There, at one mean-value k-point, away from Γ, VASP relaxed 18 defect structures with PBEsol, and then, with r²SCAN, the best at each charge that the defect held. A relaxation stops, often at its first step in the second functional, once it is predicted to gain under 4 meV more in the first or 8 meV in the second, and that gain is counted. One that runs out of steps may have up to 50 meV left. The size correction (after Kumagai and Oba) uses a static permittivity of 10.5 to 16.8 by axis.", "The remaining notes are on the crystal's structure and ground state.", "Pr is calculated as trivalent, with its 4f electrons held in the core, so their moment and levels are left out. Its PAW file is pslibrary's, regenerated with an added f projector that was set by agreement with VASP.", "Pr's filled 4f level can really lie above the anions' bands, and narrow the gap greatly.", "The gap in r²SCAN is usually too narrow, unless a real 4f level lies inside it."], "caution": "Some of these results are doubtful; see the notes after them.", "structure": {"cell": {"a": 12.019, "c": 5.495}, "sites": [["Na", "2a", 0, 0, 0], ["Na", "8g", 0.0885, 0.3947, 0.4839], ["Pr", "8g", 0.1177, 0.8155, 0.48], ["Si", "8g", 0.1008, 0.2478, 0.991], ["O", "8g", 0.0371, 0.2183, 0.7378], ["O", "8g", 0.0452, 0.1832, 0.22], ["O", "8g", 0.1052, 0.3825, 0.0333], ["O", "8g", 0.2018, 0.7715, 0.0493], ["F", "2b", 0, 0, 0.5]], "relaxed_in": "r²SCAN", "starting_structure": "a calculated one from the Materials Project"}, "values": {"host_band_gap_eV": 6.24, "stable_charges": [3, 1, -1], "further_charges_may_be_stable": true, "transition_levels": [{"charges": "+3/+1", "above_valence_band_eV": 1.57, "below_conduction_band_eV": 4.67}, {"charges": "+1/-1", "above_valence_band_eV": 2.37, "below_conduction_band_eV": 3.87}]}, "ground_state": {"method": "r²SCAN", "program": "our DFT code", "energy_above_hull_meV_per_atom": 0, "magnetic_order_without_4f_moments": "none"}, "notes_on_the_results": {"notes": ["VASP then ran HSE06 on five of the defect's structures and on the perfect cell, with the atoms held. Those are the states that were stable in r²SCAN or might become so, and the hybrid hasn't tested any other charge. The valence-band top is the perfect cell's highest level, moved by r²SCAN's step from its k-point to the true top, and the gap of 6.2 eV is HSE06's by our DFT code. The 4f electrons of Pr are held in the core, so any band edge, level or trapping that they would bring is left out.", "As the Fermi level rises through the gap, the defect's charge goes from +3 to +1, then −1. (+3/+1) lies 1.57 eV above the valence-band top and 4.67 eV below the conduction-band bottom. It takes more than one electron at once (negative U), and there the charge +2 lies 0.45 eV higher. (+1/−1) lies 2.37 eV above the valence-band top and 3.87 eV below the conduction-band bottom. It takes more than one electron at once (negative U), and there the charge 0 lies 0.24 eV higher.", "Counting from the valence-band top, the study from r²SCAN's energies, in the same gap, has (+3/+1) at 1.50 eV; (+1/−1) at 2.29 eV.", "At a charge of −1, it has 1 Na at 2.53 Å, 4 Pr at 2.76 to 2.81 Å and 4 O at 2.99 to 3.08 Å, where F had 4 Pr at 2.63 Å, 8 O at 2.74 to 2.97 Å and 2 Na at 2.75 Å (of which 1 Na is now 3.21 Å away and 4 O are now 3.21 to 3.28 Å away), and lies 0.8 Å off the site, and 2 O atoms have moved 0.7 Å away from the defect's site. At a charge of +1, it has 4 O at 1.78 to 3.06 Å, 1 Na at 2.44 Å and 1 Pr at 2.81 Å, where F had 4 Pr at 2.63 Å, 8 O at 2.74 to 2.97 Å and 2 Na at 2.75 Å (of which 1 Na is now 4.05 Å away, 3 Pr are now 2.90 to 3.30 Å away and 4 O are now 3.26 to 3.78 Å away), and lies 1.3 Å off the site, and one Na atom has moved 0.9 Å away from the defect's site. At a charge of +3, it has 4 O at 1.69 to 2.65 Å and 1 Na at 2.47 Å, where F had 4 Pr at 2.63 Å, 8 O at 2.74 to 2.97 Å and 2 Na at 2.75 Å (of which 1 Na is now 4.64 Å away, 4 Pr are now 2.99 to 3.48 Å away and 4 O are now 3.53 to 3.99 Å away), and lies 1.5 Å off the site, and one Na atom has moved 1.1 Å away from the defect's site.", "At a charge of +3, HSE06 leaves a force of 0.9 eV/Å, net of any in the perfect cell, on an atom, so that state might gain up to some tenths of an eV by relaxing.", "At a charge of +3 and +1 at least one starting structure didn't settle, or rearranged the whole cell, and is left out. A real Pr ion may take a hole itself, and turn tetravalent, so a state or level that has holes on other atoms may not be real.", "No charge more positive than +3 was calculated, though it may reach one, so a level may be missing. Only the nearest neighbours are listed, so longer bonds may be left out.", "HSE06 often makes so wide a gap too narrow, by a few tenths of an eV or, in the widest, by over 2 eV, so levels may lie further from one edge or both than is given, and one just inside the true gap may be missed."], "on_the_method": {"known_error": "Only two deep acceptors' levels were checked, which were 0.06 and 0.13 eV deeper than measured."}}, "run_times": {"this_property": ["Our DFT code, r²SCAN single point (30 atoms, 24 k-points): 25 s on 4 vCPUs (Intel Xeon).", "Our DFT code, HSE06 single point with band energies (30 atoms, 24 k-points, bands at 1 k-point): 79 s on 16 vCPUs (AMD EPYC).", "Our DFT code, r²SCAN single point with band energies (30 atoms, 81 k-points, bands at 4 k-points): 14 s on 16 vCPUs (Intel Xeon).", "Our DFT code, r²SCAN DFPT Γ-point phonons, permittivity and Born charges with their ground state (30 atoms, 24 k-points): 25 min on 16 vCPUs (Intel Xeon).", "pydefect, finite-size charge corrections, 22 runs: 1 to 3 s each on 4 vCPUs (AMD EPYC), summing to 51 s.", "Its runs, timed or not, include those on the perfect crystal, and the semilocal search for the defect's structures."]}}